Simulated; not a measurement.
{"what": "The passage of one Zn atom through monolayer 1H-MoS₂ with a 21.8° tilt boundary of pentagons and heptagons, with S–S bonds.", "series": ["Metals through monolayer 1H-MoS₂ with a 21.8° tilt boundary of pentagons and heptagons, with S–S bonds (the metal changes)", "Zn through openings in monolayer 1H-MoS₂ (the opening changes)"], "method": "Plane-wave PAW DFT in our DFT code, with a smooth cutoff about 450 eV, Gaussian smearing of 0.01 eV, a dipole correction and a search for lower electronic states at each minimum and top. Structures, and every value that names no other method, are from r²SCAN+rVV10 on Γ alone, at its own lattice constant. The values of HSE06+rVV10, rev-vdW-DF2, RPBE are single points at those structures, and not their own minima or saddles. HSE06's rVV10 has our DFT code's own fitted damping. RPBE has no dispersion. Each value under energies includes the change that r²SCAN+rVV10 gave on a Γ-centred 3×3 k-mesh. The periodic cell is neutral, with one guest, and the sheet free-standing, with no substrate, metal film or field. Energies are static, with no zero-point or thermal terms, and with collinear spin and no spin–orbit coupling.", "search": "The learned potential PET-MAD-S 1.6 proposed the structures: it dropped the atom on up to ten spots of each face (or of one, where they're alike) and put it at 16 random places in the sheet, all within 2.6 Å of the defect's middle, and relaxed 6 ways through, of which 1 had its minima relaxed in DFT. The minima and tops given here were then relaxed in r²SCAN+rVV10, with every atom free and the cell fixed, the tops by a climbing elastic band. The atom was also dropped into the widest channel in r²SCAN+rVV10 itself. The path is the lowest over all those hops, which may be joined through copies by symmetry. Hops that looked far lower than the highest weren't climbed. No path was tried on which the atom stays behind in place of one of the sheet's, so a lower route may exist.", "lab_check": "The barriers are unchecked, as we found no measured one for a metal's passage through a known opening. Against related measurements, mostly on supported sheets or bulk crystals, r²SCAN+rVV10 missed two of our marks. Taking a top under the free atom's energy plus 0.3 eV as passable, it gave 4 of 5 reported outcomes (3 of them inferred with DFT's help), but not the only one that was blocked, Au at bilayer silica. For K on graphene it gave a binding 46% (0.46 eV) stronger, and a height just over 7% lower, than those on graphite, against marks of 25% and 7%. It met our marks on 6 bond lengths in graphene's holes (1.2% off on average; 4 are EXAFS fits of N-doped carbon powders) and on adatoms' sites and magnetism (5 of 6 right, but not Co's site).", "known_errors": "The search can miss a lower path or minimum. A second one, with other random starts and twice the effort, moved 5 of 58 random cases' barriers by over 0.1 eV: one down by 0.4 eV (53%), and four up by 8 to 14%. Another learned potential led DFT to a barrier over 0.1 eV lower in 2 of 27 (by 4 to 5%), and to such a deeper minimum in 1 of 28 (by 7% of its binding). Cells about twice as large moved 10 barriers by 0.05 eV on average (1.5% of their mean, but 45% of the smallest), and their binding energies by up to 7%, though the cases that depend most on the k-mesh weren't among them. In 4 cases VASP, on the same structures, differed by up to 0.02 eV in the barrier (at most 8%) and up to 0.13 eV in the binding energy (29% of that one).", "definitions": "A minimum counts if the guest has pulled none of the sheet's atoms from its place and lies within 3.4 Å of the defect's axis, or else only where no other was found. A landing is the lowest such one that an atom dropped from that side relaxed into, which can lie within the sheet, or at which the proposed paths stopped at over 2.1 Å from the middle on that side, if the way from there has the same top. A barrier is the path's top over that landing, so it leaves out the energy to get away again afterwards. The binding energy is the free atom's and the empty sheet's, less that of the deepest minimum that counts, which needn't lie on the path. A height is over the sheet's middle plane, as that lies about the atom. The solid metal is hcp Zn.", "doubts": ["Some of these results are doubtful; see the notes after them."], "empty_sheet": {"cell": "Mo40S80", "unstrained_lattice_constant_A": 3.172, "faces_are_alike": true, "widest_straight_channel_radius_to_the_nuclei_A": 2.02, "cell_moment_muB": {"r²SCAN+rVV10": 0.0, "HSE06+rVV10": 0.0, "rev-vdW-DF2": 0.0, "RPBE": 0.0}, "highest_filled_and_lowest_empty_level_from_the_upper_vacuum_eV": {"r²SCAN+rVV10": [-5.43, -5.31], "HSE06+rVV10": [-5.77, -5.17]}, "about": "The cell holds two opposed boundaries, 10.5 Å apart, and its sides were relaxed before the guest came. The second has the other element's like bonds, and the levels can be its."}, "free_atom_moment_muB": {"r²SCAN+rVV10": 0.0, "HSE06+rVV10": 0.0, "rev-vdW-DF2": 0.0, "RPBE": 0.0, "r²SCAN+rVV10 in VASP": 0.0}, "outcome": "A trap lies on the path, out of which the atom has to climb about 1.0 eV in r²SCAN+rVV10, more than the barrier from above.", "energies": {"barrier_from_above_eV": {"r²SCAN+rVV10": 0.16, "HSE06+rVV10": 0.12, "rev-vdW-DF2": 0.5, "RPBE": 0.65}, "binding_energy_eV": {"r²SCAN+rVV10": 1.05, "HSE06+rVV10": 1.06, "rev-vdW-DF2": 0.46, "RPBE": -0.22}, "top_over_the_free_atom_eV": {"r²SCAN+rVV10": -0.06, "HSE06+rVV10": -0.1, "rev-vdW-DF2": 0.37, "RPBE": 0.9}, "top_over_the_deepest_minimum_eV": {"r²SCAN+rVV10": 0.99, "HSE06+rVV10": 0.96, "rev-vdW-DF2": 0.83, "RPBE": 0.67}, "deepest_minimum_over_the_solid_metal_eV": {"r²SCAN+rVV10": 0.63}, "top_over_the_solid_metal_eV": {"r²SCAN+rVV10": 1.62}, "deepest_minimum_over_an_adatom_on_the_perfect_sheet_eV": {"r²SCAN+rVV10": -0.86, "HSE06+rVV10": -0.85, "rev-vdW-DF2": -0.3, "RPBE": 0.07}, "top_over_an_adatom_on_the_perfect_sheet_eV": {"r²SCAN+rVV10": 0.13, "HSE06+rVV10": 0.11, "rev-vdW-DF2": 0.53, "RPBE": 0.74}}, "agreement": {"barrier_from_above": "The 4 functionals span 0.53 eV (331% of r²SCAN+rVV10's value), and agree on the sign.", "binding_energy": "The 4 functionals span 1.28 eV (122% of r²SCAN+rVV10's value), and differ in sign.", "top_over_the_free_atom": "The 4 functionals span 1.00 eV, and differ in sign."}, "landing_from_above": {"height_A": 3.91, "nearest_neighbours_A": {"S": [3.12, 3.12, 3.29, 3.3]}, "guest_hirshfeld_moment_muB": 0.0, "guest_bader_charge_e": 0.15, "largest_move_of_a_sheet_atom_A": 0.08, "cell_moment_muB": {"r²SCAN+rVV10": 0.0, "HSE06+rVV10": 0.0, "rev-vdW-DF2": 0.0, "RPBE": 1.92}, "highest_filled_and_lowest_empty_level_from_the_upper_vacuum_eV": {"r²SCAN+rVV10": [-5.5, -5.44], "HSE06+rVV10": [-5.78, -5.41]}}, "deepest_minimum": {"height_A": 0.98, "nearest_neighbours_A": {"S": [2.23, 2.23], "Mo": [2.62, 2.62, 2.62]}, "guest_hirshfeld_moment_muB": 0.0, "guest_bader_charge_e": 0.58, "sheet_bonds_opened": ["S–S from 2.07 to 2.88 Å"], "largest_move_of_a_sheet_atom_A": 0.46, "cell_moment_muB": {"r²SCAN+rVV10": 0.0, "HSE06+rVV10": 0.0, "rev-vdW-DF2": 1.9, "RPBE": 2.0}, "highest_filled_and_lowest_empty_level_from_the_upper_vacuum_eV": {"r²SCAN+rVV10": [-5.49, -5.42], "HSE06+rVV10": [-5.78, -5.4]}}, "top_of_the_path": {"height_A": 2.91, "nearest_neighbours_A": {"S": [2.46, 2.47, 2.65, 2.7]}, "guest_hirshfeld_moment_muB": 0.52, "guest_bader_charge_e": 0.67, "largest_move_of_a_sheet_atom_A": 0.16, "cell_moment_muB": {"r²SCAN+rVV10": 0.0, "HSE06+rVV10": 2.0, "rev-vdW-DF2": 0.0, "RPBE": 0.0}, "highest_filled_and_lowest_empty_level_from_the_upper_vacuum_eV": {"r²SCAN+rVV10": [-5.42, -5.38], "HSE06+rVV10": [-5.65, -5.28]}, "energy_of_bending_the_sheet_alone_eV": 0.29}, "path": {"about": "From above to below, in r²SCAN+rVV10, without the finer mesh. Energies count from the landing from above, and the images' include the smearing's entropy.", "steps": [{"minimum_eV": 0.0, "height_A": 3.91, "nearest_neighbours_A": {"S": [3.12, 3.12, 3.29, 3.3]}}, {"hop": "climbed", "top_eV": 0.09, "images_height_A": [3.91, 3.76, 3.44, 3.44, 3.01], "images_eV": [0.0, 0.09, 0.09, 0.09, 0.04], "images_cell_moment_muB": [0.0, 4.0, 4.0, 4.0, 4.0]}, {"minimum_eV": 0.04, "height_A": 3.01, "nearest_neighbours_A": {"S": [2.46, 2.47]}}, {"hop": "climbed", "top_eV": 0.17, "images_height_A": [3.01, 2.91, 2.31, 1.52, 0.98], "images_eV": [0.04, 0.17, -0.11, -0.65, -0.85], "images_cell_moment_muB": [4.0, 0.0, 0.0, 0.0, 0.0]}, {"minimum_eV": -0.85, "height_A": 0.98, "nearest_neighbours_A": {"S": [2.23, 2.23], "Mo": [2.62, 2.62, 2.62]}}, {"hop": "climbed", "top_eV": -0.49, "images_height_A": [0.98, 0.77, 0.0, -0.76, -0.98], "images_eV": [-0.85, -0.77, -0.49, -0.77, -0.85], "images_cell_moment_muB": [0.0, 0.0, 0.0, 0.0, 0.0]}, {"minimum_eV": -0.85, "height_A": -0.98, "nearest_neighbours_A": {"S": [2.23, 2.23], "Mo": [2.62, 2.62, 2.62]}}, {"hop": "a copy of another by symmetry", "top_eV": 0.17, "images_height_A": [-0.98, -1.52, -2.31, -2.91, -3.01], "images_eV": [-0.85, -0.65, -0.11, 0.17, 0.04], "images_cell_moment_muB": [0.0, 0.0, 0.0, 0.0, 4.0]}, {"minimum_eV": 0.04, "height_A": -3.01, "nearest_neighbours_A": {"S": [2.46, 2.47]}}, {"hop": "a copy of another by symmetry", "top_eV": 0.09, "images_height_A": [-3.01, -3.44, -3.44, -3.76, -3.91], "images_eV": [0.04, 0.09, 0.09, 0.09, 0.0], "images_cell_moment_muB": [4.0, 4.0, 4.0, 4.0, 0.0]}, {"minimum_eV": 0.0, "height_A": -3.91, "nearest_neighbours_A": {"S": [3.12, 3.12, 3.29, 3.3]}}], "crosses_this_far_from_the_axis_A": 0.5}, "structures": {"about": "Cartesian positions in Å, from r²SCAN+rVV10, of the guest and of 24 of the sheet's atoms about its way.", "cell": [[16.932, 0.0, 0.0], [0.0, 20.971, 0.0], [0.0, 0.0, 17.0]], "empty": ["Mo -0.55 2.23 0.00", "S -1.19 3.98 1.54", "S -1.19 3.98 -1.54", "S -1.87 1.04 1.67", "S -1.87 1.04 -1.67", "S 1.22 1.80 1.53", "S 1.22 1.80 -1.53", "Mo 2.41 3.28 0.00", "Mo -0.55 -2.23 0.00", "S 1.22 -1.80 1.53", "S 1.22 -1.80 -1.53", "S -1.87 -1.04 1.67", "S -1.87 -1.04 -1.67", "S -1.19 -3.98 1.54", "S -1.19 -3.98 -1.54", "S -4.79 0.00 -1.56", "Mo 2.41 -3.28 0.00", "Mo -3.67 1.41 0.00", "Mo 4.80 1.41 0.00", "Mo 4.80 -1.41 0.00", "Mo 1.90 0.00 0.00", "S 3.68 0.00 1.56", "S 3.68 0.00 -1.56", "Mo -3.67 -1.41 0.00"], "landing_from_above": ["Zn 0.33 0.00 3.92", "Mo -0.53 2.23 0.01", "S -1.19 3.98 1.55", "S -1.19 3.98 -1.54", "S -1.85 1.04 1.68", "S -1.84 1.04 -1.66", "S 1.24 1.80 1.53", "S 1.23 1.80 -1.52", "Mo 2.42 3.29 0.00", "Mo -0.53 -2.23 0.01", "S 1.24 -1.80 1.53", "S 1.23 -1.80 -1.52", "S -1.85 -1.04 1.68", "S -1.84 -1.04 -1.66", "S -1.19 -3.98 1.55", "S -1.19 -3.98 -1.54", "S -4.76 0.00 -1.58", "Mo 2.42 -3.29 0.00", "Mo -3.66 1.41 0.00", "Mo 4.81 1.42 0.00", "Mo 4.81 -1.42 0.00", "Mo 1.92 0.00 0.01", "S 3.70 0.00 1.57", "S 3.70 0.00 -1.56", "Mo -3.66 -1.41 0.00"], "deepest_minimum": ["Zn -0.40 0.00 1.15", "Mo -0.60 2.42 0.17", "S -1.19 4.24 1.60", "S -1.20 4.02 -1.51", "S -1.93 1.44 1.89", "S -1.83 1.05 -1.46", "S 1.29 1.89 1.69", "S 1.21 1.77 -1.34", "Mo 2.42 3.32 0.07", "Mo -0.60 -2.42 0.17", "S 1.29 -1.89 1.69", "S 1.21 -1.77 -1.34", "S -1.94 -1.44 1.88", "S -1.83 -1.05 -1.47", "S -1.20 -4.24 1.59", "S -1.20 -4.02 -1.51", "S -4.72 0.00 -1.44", "Mo 2.42 -3.32 0.07", "Mo -3.66 1.44 0.14", "Mo 4.81 1.42 0.08", "Mo 4.81 -1.42 0.08", "Mo 2.03 0.00 0.17", "S 3.78 0.00 1.71", "S 3.70 0.00 -1.48", "Mo -3.67 -1.44 0.14"], "top_of_the_path": ["Zn 0.24 -0.02 2.94", "Mo -0.61 2.37 0.03", "S -1.22 4.10 1.57", "S -1.21 4.07 -1.55", "S -1.83 1.15 1.64", "S -1.81 1.08 -1.58", "S 1.21 1.75 1.53", "S 1.22 1.76 -1.45", "Mo 2.42 3.30 0.02", "Mo -0.59 -2.34 0.04", "S 1.24 -1.78 1.54", "S 1.24 -1.79 -1.46", "S -1.80 -1.10 1.64", "S -1.80 -1.05 -1.58", "S -1.20 -4.09 1.57", "S -1.20 -4.05 -1.54", "S -4.71 0.00 -1.57", "Mo 2.43 -3.31 0.02", "Mo -3.65 1.43 0.01", "Mo 4.81 1.42 0.01", "Mo 4.82 -1.42 0.01", "Mo 2.03 -0.02 0.02", "S 3.76 -0.01 1.61", "S 3.74 0.00 -1.58", "Mo -3.63 -1.42 0.01"]}, "notes_on_the_results": {"doubts": ["The program couldn't confirm that the top is a first-order saddle."]}, "run_times": ["relaxation with r²SCAN+rVV10 in our DFT code (3 atoms): 6 s on 8 vCPUs (AMD EPYC).", "starting structures, relaxed by the learned potential PET-MAD-S 1.6 (120 atoms): 83 s on 4 vCPUs (AMD EPYC).", "relaxation with r²SCAN+rVV10 in our DFT code (120 atoms): 51 s on 16 vCPUs (AMD EPYC).", "r²SCAN+rVV10 relaxations in our DFT code, with searches for lower electronic states, 8 runs (120 to 121 atoms): 254 to 1,231 s each on 16 vCPUs (AMD EPYC, Intel Xeon).", "a search for resting places and paths, by the learned potential PET-MAD-S 1.6 (121 atoms): 920 s on 8 vCPUs (AMD EPYC).", "r²SCAN+rVV10 climbing elastic band in our DFT code, with a search for lower electronic states at its top, 3 runs (121 atoms): 875 to 5,066 s each on 16 vCPUs (AMD EPYC, Intel Xeon 6975P-C).", "single points in our DFT code, with searches for lower electronic states, by r²SCAN+rVV10, rev-vdW-DF2, RPBE, 5 runs (1 to 121 atoms): 27 to 3,116 s each on 16 vCPUs (AMD EPYC, Intel Xeon).", "HSE06+rVV10 single point in our DFT code, started from r²SCAN+rVV10's, with searches for lower electronic states (121 atoms): 14,049 s on 16 vCPUs (Intel Xeon).", "HSE06+rVV10 single point in our DFT code, started from r²SCAN+rVV10's, with searches for lower electronic states, 2 runs (121 atoms): 117 to 276 s each on one H100.", "single points in our DFT code, with searches for lower electronic states, by r²SCAN+rVV10 (120 atoms): 1,108 s on 16 vCPUs (Intel Xeon).", "HSE06+rVV10 single point in our DFT code, started from r²SCAN+rVV10's, with searches for lower electronic states, 2 runs (1 to 120 atoms): 12 to 134 s each on one H200.", "r²SCAN+rVV10 relaxation of the solid metal in our DFT code (2 atoms): 20 s on 8 vCPUs (AMD EPYC)."]}